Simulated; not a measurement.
{"material": "amorphous Al₅₅Si₄₅ oxynitride with 30% N", "nominal_atomic_percent": {"Al": 22.0, "N": 18.0, "O": 42.0, "Si": 18.0}, "how_its_cells_were_made": "The learned potential PET-MAD-S 1.6 cooled 6 melts of about 100 atoms (starting temperature 3600 to 4400 K) at 79 to 96 K/ps, with its pressure corrected to DFT's, to 45% of their starting temperature, and then to 300 K in a few ps. VASP, in r²SCAN+rVV10 without spin, then relaxed each glass's atoms and volume at 0 K. Springs kept the hot anions from pairing. So fast a quench leaves more disorder than a real glass has, and the composition may really crystallise or unmix.", "cell": "Number 3 of 6. One cell's values scatter about the glass's.", "atoms_in_the_cell": {"Al": 22, "N": 18, "O": 42, "Si": 18}, "structure": {"method": "A learned potential's quench, last relaxed in r²SCAN+rVV10 by our DFT code.", "cubic_cell_side_angstrom": 10.376, "positions_angstrom": {"Al": [[9.45, 8.6, 1.88], [2.72, 1.48, 5.35], [8.1, 1.35, 5.17], [3.24, 6.15, 9.4], [6.79, 9.74, 8.6], [1.86, 4.46, 4.29], [8.81, 4.19, 5.18], [5.03, 5.44, 1.65], [7.78, 3.64, 2.72], [1.86, 9.14, 3.53], [5.66, 2.6, 1.47], [1.09, 0.24, 0.93], [8.5, 1.27, 0.57], [9.91, 5.4, 7.58], [7.53, 2.07, 8.4], [1.61, 8.14, 0.19], [7.95, 7.0, 4.22], [9.19, 6.6, 0.06], [1.83, 0.27, 8.15], [3.89, 9.14, 9.64], [10.32, 3.68, 9.54], [9.93, 5.56, 3.15]], "N": [[1.07, 3.83, 0.58], [0.2, 9.84, 7.69], [3.69, 5.14, 4.34], [3.47, 4.58, 8.45], [1.03, 8.94, 5.18], [0.9, 9.06, 1.93], [2.96, 3.24, 6.02], [10.13, 8.09, 9.95], [4.34, 0.6, 5.43], [8.38, 4.89, 6.77], [2.48, 1.98, 8.7], [4.72, 2.89, 10.34], [1.73, 2.93, 3.1], [3.34, 8.02, 3.61], [6.29, 6.52, 7.84], [5.02, 5.78, 10.12], [10.2, 1.45, 1.27], [6.83, 0.54, 4.05]], "O": [[6.68, 7.24, 5.27], [7.58, 0.64, 9.54], [3.49, 9.94, 7.78], [6.15, 4.19, 2.14], [1.94, 6.3, 0.31], [9.47, 6.74, 1.81], [9.51, 3.93, 2.26], [4.44, 0.36, 10.09], [4.19, 7.2, 6.12], [8.18, 2.85, 4.27], [8.0, 1.99, 6.76], [0.11, 4.48, 4.77], [5.88, 0.84, 7.84], [8.2, 10.0, 1.56], [5.8, 9.05, 6.93], [2.88, 7.78, 9.04], [4.53, 1.7, 2.7], [1.44, 0.98, 6.34], [0.82, 4.03, 7.87], [9.5, 0.36, 5.1], [1.81, 6.42, 5.35], [9.64, 5.33, 9.32], [8.05, 8.45, 3.25], [3.48, 4.69, 1.64], [5.58, 9.43, 2.37], [1.31, 5.55, 2.79], [8.15, 8.72, 8.12], [8.89, 2.67, 9.51], [5.63, 4.67, 6.21], [9.73, 6.94, 4.53], [1.83, 9.91, 9.86], [6.39, 3.85, 8.51], [7.48, 6.76, 10.36], [3.55, 8.48, 0.98], [7.35, 2.18, 1.6], [2.43, 0.54, 3.66], [5.43, 6.93, 2.33], [10.32, 7.12, 7.14], [2.59, 1.37, 1.07], [5.35, 2.87, 4.63], [8.12, 5.28, 3.75], [5.67, 8.52, 9.49]], "Si": [[6.18, 6.93, 9.49], [2.83, 1.76, 2.63], [4.8, 0.01, 6.93], [5.35, 1.29, 4.27], [0.53, 7.41, 5.58], [4.9, 4.21, 9.31], [7.11, 9.75, 2.82], [3.38, 6.76, 4.77], [4.43, 4.03, 5.35], [3.57, 1.69, 9.99], [0.41, 2.91, 1.86], [1.96, 5.04, 1.35], [9.72, 8.62, 8.4], [4.46, 8.21, 2.33], [0.29, 10.21, 6.03], [2.43, 3.43, 7.72], [6.8, 4.98, 7.28], [5.73, 7.47, 6.52]]}}, "density": {"method": "The volume that VASP's r²SCAN+rVV10 gave after the learned potential's quench.", "known_error": "It was 4% from the measured density (root mean square) in 45 oxide glasses and dense films.", "g_per_cm3": 3.01}, "thermal_conductivity": {"method": "Calculated by the harmonic theory of Allen and Feldman, in r²SCAN+rVV10 without spin, by our plane-wave PAW DFT code. That relaxed the cell's atoms again at its volume, to 0.003 eV/Å, and found its force constants by perturbation theory, at 500 eV and Γ. They were interpolated to 4×4×4 wavevectors, with the long-ranged forces of the Born charges. A mode's diffusivity sums its couplings to the others by the heat flux, and we gave that sum's delta function a Gaussian's standard deviation of 1.6 meV, which is four spacings of the lower half of the modes. The modes have Bose–Einstein statistics, and the structure is frozen at every temperature. Anharmonicity, the long free paths of sound waves, any electrons' heat and a film's interfaces are left out.", "known_error": "It usually reads low, and it failed its check on films. For about 55 bulk oxide glasses at room temperature, it gave a median 0.8 of the measured value, and 0.65 to 1.1 for eight in ten. About a quarter of those were measured as diffusivities, which we multiplied by our own heat capacities. For 19 oxide and nitride films the median was 0.8 too, but that range was 0.5 to 1.6, and it predicted the changes between one laboratory's films no better than assuming none. In–Zn and In–Ga–Zn oxides read 0.45 to 0.75, and no oxide of Hf or Zr could be checked. Other temperatures are nearly unchecked, and the cold values can be much lower still, as Si₃N₄'s was at 100 K.", "at_300_k_w_per_m_k": 1.36, "along_x_y_and_z_at_300_k_w_per_m_k": [1.43, 1.37, 1.28], "by_temperature_w_per_m_k": {"100 K": 0.52, "150 K": 0.83, "200 K": 1.06, "250 K": 1.24, "300 K": 1.36, "400 K": 1.53, "500 K": 1.63, "600 K": 1.69}}, "dielectric_response": {"method": "Perturbation theory in r²SCAN+rVV10 by our DFT code, on a shifted 2×2×2 mesh, with the ions' part from the harmonic modes at Γ. One soft mode can dominate that part in a cell.", "known_error": "These weren't themselves checked against measurements. In 356 oxide cells both constants were a median 2% above those of a method in VASP, whose static constant erred by about 25% against measured oxides. That one was 1.6 to 1.8 times too high for five of nine films with much La or Zr, and only 0.4 to 0.6 of the four highest measured constants, those of Nb₂O₅, SrTa₂O₆, LaLuO₃ and a bismuth borate.", "electronic_dielectric_constant": 3.1, "static_dielectric_constant": 8.38, "mean_born_charges_e": {"Al": 2.83, "N": -2.19, "O": -1.91, "Si": 3.19}}, "run_times": ["r²SCAN+rVV10 relaxation, perturbation theory with a field and Allen–Feldman sums in our DFT code (100 atoms): 324 s on 16 vCPUs (AMD EPYC)."]}